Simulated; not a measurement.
{"formula": "La2AgSn2", "space_group": "P4/mbm", "property": "electric field gradients and quadrupole couplings", "method": {"name": "r²SCAN", "program": "dft", "known_error": "In our tests on 74 crystals, 83 quadrupole couplings of various elements lay typically 10% from the measured ones, and within 25% four times in five, though small ones can be far off."}, "notes": ["The gradients are for atoms at rest. Vzz is the tensor's principal value of largest size. A coupling is the size of eQVzz/h, for the isotope's tabulated quadrupole moment Q (Stone, IAEA, INDC(NDS)-0833, 2021).", "Spin–orbit coupling is left out, which can move the gradients at and beside Sn. In our tests it moved some heavy elements' by next to nothing, and Bi's in Bi₂Se₃ by over half."], "caution": "Some of these results are doubtful; see the notes after them.", "values": {"sites": {"La": {"Vzz_1e21_V_per_m2": 9.03, "asymmetry": 0.54, "Vzz_axis": "at right angles to c", "isotope": "139La", "quadrupole_coupling_size_MHz": 45.0, "highest_NQR_line_MHz": 9.35}, "Ag": {"Vzz_1e21_V_per_m2": 3.95, "asymmetry": 0.0}, "Sn": {"Vzz_1e21_V_per_m2": -20.1, "asymmetry": 0.12}}}, "structure": {"cell": {"a": 7.769, "c": 4.839}, "sites": [["La", "4g", 0.1727, 0.6727, 0], ["Ag", "2b", 0, 0, 0.5], ["Sn", "4h", 0.3672, 0.8672, 0.5]], "relaxed_in": "r²SCAN", "starting_structure": "a calculated one from the Alexandria database"}, "ground_state": {"method": "r²SCAN", "program": "dft", "energy_above_hull_meV_per_atom": 123, "magnetic_order": "none"}, "notes_on_the_results": {"notes": ["At Ag and Sn, a coarser mesh of k-points may change the gradient by up to a quarter, or by 0.04 × 10²¹ V/m² where it is small."]}, "run_times": {"this_property": ["r²SCAN single point with electric field gradients, 2 runs (10 atoms): 17 s (648 k-points) and 25 s (1,408 k-points) on 16 vCPUs (Intel Xeon)."]}}